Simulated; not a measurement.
{"material": "amorphous Si₀.₈Ga₀.₂O₁.₉ on 4H-SiC", "family": "amorphous insulators on GaN and silicon carbide", "design": {"channel": "4H-SiC", "host": "Si", "guest": "Ga", "share": 0.2, "nitrogen": 0}, "what": "one periodic stack of amorphous Si₀.₈Ga₀.₂O₁.₉ and 4H-SiC(0001), with two interfaces", "formula": "Ga8C120H24O88Si152", "method": "Quenched from the melt with the learned potential PET-MAD, and partly relaxed in r²SCAN with the channel's inner planes held. The barriers use this stack's line-up, HSE06 edges for the channel, and dielectric-dependent PBE0 edges for the vibrating glass. The channel is two mirrored halves, whose backs are capped with hydrogen and face each other across a gap.", "check_against_measurements": {"summary": "Barriers for holes were compared with 18 photoemission values from three groups, mostly of simple oxides on GaN. A change of insulator within one group's values was 0.63 eV off, against 1.03 eV for predicting no change, but among the metal oxides alone it was hardly better than predicting no change. Barriers for electrons failed the same check (1.6 eV off, no better than no change), and oxynitrides, the interface's own dipole and the other properties are unchecked.", "properties": {"barrier for holes": {"bar": "missed, with an error in a change of 0.63 eV, where 0.5 was allowed and predicting no change gives 1.03", "least_change_taken_as_resolved": "0.65 eV"}}, "failed": {"barrier for electrons": "an error in a change of 1.63 eV, against a bar of 0.50 and 1.60 for predicting no change"}}, "known_limit": "Against 12 measured cases on GaN and SiC, ten of this method's conduction edges were within about 0.8 eV, as often high as low. MgO's was about 3 eV too low, and that of an oxide of Al and Ti 1.5 eV too high. So a change in the barrier for electrons between insulators was no better than predicting none.", "caveats": ["By our own rule, a cell is partly crystallised if its cations' strongest Bragg peak is over half a perfect crystal's. Glassy ones have 0.15 to 0.4 of it, and some lie between.", "The hybrid's gaps of these glasses can miss those of real films by about 2 eV either way. Silica's is 9.9 eV against a measured 8.9 (Afanas'ev and Stesmans, 2000), and MgO's barriers on GaN are 2.3 eV for holes and 0.1 for electrons, against a measured 1.2 and 2.8 (Supardan and colleagues, 2019)."], "against_photoemission": "This very pair wasn't compared. In the check's SiO₂ on 4H-SiC, the insulator's conduction edge over the channel's valence edge is 0.13 eV above one group's measured value, and the barrier for holes is 0.88 eV above one group's measured value. This design may miss by another amount.", "quench_ps": 13.8, "partly_crystallised": false, "strongest_bragg_peak_of_the_cations": 0.246, "barriers_ev": {"electrons": 1.726, "holes": 3.357}, "r2scan_gap_at_one_k_point_ev": 2.143, "largest_force_left_ev_angstrom": 0.069, "structure_from_learned_potential": {"lattice_angstrom": [[9.228, 5.328, 0.0], [-9.228, 5.328, 0.0], [0.0, 0.0, 47.047]], "sites_fractional": [["Si", 0.0017, 0.5039, 0.5814], ["Si", 0.1639, 0.8367, 0.5822], ["Si", 0.999, 0.0026, 0.5807], ["Si", 0.165, 0.3384, 0.5827], ["Si", 0.3318, 0.6663, 0.5822], ["Si", 0.3302, 0.1659, 0.5825], ["Si", 0.4959, 0.4955, 0.5838], ["Si", 0.6662, 0.8331, 0.5805], ["Si", 0.4947, 0.9971, 0.5826], ["Si", 0.6675, 0.3322, 0.5832], ["Si", 0.8311, 0.6718, 0.5831], ["Si", 0.8307, 0.1706, 0.5831], ["C", 0.1675, 0.6715, 0.5689], ["C", 0.3313, 0.0006, 0.5688], ["C", 0.1663, 0.1712, 0.5692], ["C", 0.3331, 0.5007, 0.569], ["C", 0.4983, 0.8328, 0.5694], ["C", 0.4996, 0.3311, 0.5702], ["C", 0.6631, 0.6636, 0.569], ["C", 0.8328, 0.0041, 0.5692], ["C", 0.6629, 0.1646, 0.5693], ["C", 0.8327, 0.5035, 0.5705], ["C", 0.9971, 0.834, 0.5684], ["C", 0.9976, 0.3345, 0.5687], ["Si", 0.1669, 0.6678, 0.5288], ["Si", 0.3331, 0.0002, 0.5289], ["Si", 0.1669, 0.168, 0.5289], ["Si", 0.3335, 0.5, 0.5291], ["Si", 0.4992, 0.833, 0.5289], ["Si", 0.4999, 0.3327, 0.5295], ["Si", 0.6658, 0.6655, 0.529], ["Si", 0.8335, 0.0013, 0.5288], ["Si", 0.6658, 0.1662, 0.5291], ["Si", 0.8331, 0.5008, 0.5294], ["Si", 0.9992, 0.8328, 0.5286], ["Si", 0.9995, 0.3332, 0.5289], ["C", 0.1667, 0.5, 0.5157], ["C", 0.3333, 0.8333, 0.5157], ["C", 0.1667, 1.0, 0.5157], ["C", 0.3333, 0.3333, 0.5157], ["C", 0.5, 0.6667, 0.5157], ["C", 0.5, 0.1667, 0.5157], ["C", 0.6667, 0.5, 0.5157], ["C", 0.8333, 0.8333, 0.5157], ["C", 0.6667, 1.0, 0.5157], ["C", 0.8333, 0.3333, 0.5157], ["C", 0.0, 0.6667, 0.5157], ["C", 0.0, 0.1667, 0.5157], ["Si", 0.1667, 0.5, 0.4755], ["Si", 0.3333, 0.8333, 0.4755], ["Si", 0.1667, 1.0, 0.4755], ["Si", 0.3333, 0.3333, 0.4755], ["Si", 0.5, 0.6667, 0.4755], ["Si", 0.5, 0.1667, 0.4755], ["Si", 0.6667, 0.5, 0.4755], ["Si", 0.8333, 0.8333, 0.4755], ["Si", 0.6667, 1.0, 0.4755], ["Si", 0.8333, 0.3333, 0.4755], ["Si", 0.0, 0.6667, 0.4755], ["Si", 0.0, 0.1667, 0.4755], ["C", 0.1667, 0.6667, 0.462], ["C", 0.3333, 0.0, 0.462], ["C", 0.1667, 0.1667, 0.462], ["C", 0.3333, 0.5, 0.462], ["C", 0.5, 0.8333, 0.462], ["C", 0.5, 0.3333, 0.462], ["C", 0.6667, 0.6667, 0.462], ["C", 0.8333, 0.0, 0.462], ["C", 0.6667, 0.1667, 0.462], ["C", 0.8333, 0.5, 0.462], ["C", 0.0, 0.8333, 0.462], ["C", 0.0, 0.3333, 0.462], ["Si", 0.1667, 0.6667, 0.4219], ["Si", 0.3333, 0.0, 0.4219], ["Si", 0.1667, 0.1667, 0.4219], ["Si", 0.3333, 0.5, 0.4219], ["Si", 0.5, 0.8333, 0.4219], ["Si", 0.5, 0.3333, 0.4219], ["Si", 0.6667, 0.6667, 0.4219], ["Si", 0.8333, 0.0, 0.4219], ["Si", 0.6667, 0.1667, 0.4219], ["Si", 0.8333, 0.5, 0.4219], ["Si", 0.0, 0.8333, 0.4219], ["Si", 0.0, 0.3333, 0.4219], ["C", 1.0, 0.5, 0.4087], ["C", 0.1667, 0.8333, 0.4087], ["C", 0.0, 0.0, 0.4087], ["C", 0.1667, 0.3333, 0.4087], ["C", 0.3333, 0.6667, 0.4087], ["C", 0.3333, 0.1667, 0.4087], ["C", 0.5, 0.5, 0.4087], ["C", 0.6667, 0.8333, 0.4087], ["C", 0.5, 1.0, 0.4087], ["C", 0.6667, 0.3333, 0.4087], ["C", 0.8333, 0.6667, 0.4087], ["C", 0.8333, 0.1667, 0.4087], ["Si", 1.0, 0.5, 0.3684], ["Si", 0.1667, 0.8333, 0.3684], ["Si", 0.0, 0.0, 0.3684], ["Si", 0.1667, 0.3333, 0.3684], ["Si", 0.3333, 0.6667, 0.3684], ["Si", 0.3333, 0.1667, 0.3684], ["Si", 0.5, 0.5, 0.3684], ["Si", 0.6667, 0.8333, 0.3684], ["Si", 0.5, 1.0, 0.3684], ["Si", 0.6667, 0.3333, 0.3684], ["Si", 0.8333, 0.6667, 0.3684], ["Si", 0.8333, 0.1667, 0.3684], ["C", 0.1667, 0.6667, 0.355], ["C", 0.3333, 0.0, 0.355], ["C", 0.1667, 0.1667, 0.355], ["C", 0.3333, 0.5, 0.355], ["C", 0.5, 0.8333, 0.355], ["C", 0.5, 0.3333, 0.355], ["C", 0.6667, 0.6667, 0.355], ["C", 0.8333, 0.0, 0.355], ["C", 0.6667, 0.1667, 0.355], ["C", 0.8333, 0.5, 0.355], ["C", 0.0, 0.8333, 0.355], ["C", 0.0, 0.3333, 0.355], ["H", 0.1667, 0.6667, 0.3323], ["H", 0.3333, 0.0, 0.3323], ["H", 0.1667, 0.1667, 0.3323], ["H", 0.3333, 0.5, 0.3323], ["H", 0.5, 0.8333, 0.3323], ["H", 0.5, 0.3333, 0.3323], ["H", 0.6667, 0.6667, 0.3323], ["H", 0.8333, 0.0, 0.3323], ["H", 0.6667, 0.1667, 0.3323], ["H", 0.8333, 0.5, 0.3323], ["H", 0.0, 0.8333, 0.3323], ["H", 0.0, 0.3333, 0.3323], ["Si", 0.0058, 0.4998, 0.9998], ["Si", 0.167, 0.834, 0.0008], ["Si", 0.0046, 0.0035, 0.9997], ["Si", 0.1721, 0.336, 0.0023], ["Si", 0.3372, 0.6683, 0.998], ["Si", 0.341, 0.1715, 0.0025], ["Si", 0.5019, 0.5026, 0.9967], ["Si", 0.6737, 0.8398, 0.9992], ["Si", 0.5019, 0.0043, 0.0001], ["Si", 0.6679, 0.3347, 0.0005], ["Si", 0.8306, 0.6655, 0.9976], ["Si", 0.8378, 0.1703, 0.0016], ["C", 0.17, 0.6677, 0.0127], ["C", 0.3348, 0.001, 0.0141], ["C", 0.1718, 0.1685, 0.0137], ["C", 0.3362, 0.5038, 0.013], ["C", 0.5028, 0.8364, 0.0117], ["C", 0.5046, 0.3375, 0.0142], ["C", 0.669, 0.6702, 0.0122], ["C", 0.8388, 0.004, 0.0136], ["C", 0.6694, 0.1682, 0.0137], ["C", 0.8372, 0.5016, 0.0117], ["C", 0.9984, 0.833, 0.0125], ["C", 0.0044, 0.3356, 0.0149], ["Si", 0.1673, 0.6663, 0.0532], ["Si", 0.3337, 0.0001, 0.054], ["Si", 0.1676, 0.1669, 0.054], ["Si", 0.3344, 0.5013, 0.0531], ["Si", 0.5003, 0.8334, 0.0528], ["Si", 0.501, 0.3347, 0.0537], ["Si", 0.667, 0.6671, 0.0526], ["Si", 0.8341, 0.0002, 0.0536], ["Si", 0.6669, 0.1668, 0.0537], ["Si", 0.8339, 0.5006, 0.0529], ["Si", 0.9987, 0.8327, 0.053], ["Si", 0.0008, 0.3341, 0.0543], ["C", 0.1667, 0.5, 0.0668], ["C", 0.3333, 0.8333, 0.0668], ["C", 0.1667, 1.0, 0.0668], ["C", 0.3333, 0.3333, 0.0668], ["C", 0.5, 0.6667, 0.0668], ["C", 0.5, 0.1667, 0.0668], ["C", 0.6667, 0.5, 0.0668], ["C", 0.8333, 0.8333, 0.0668], ["C", 0.6667, 1.0, 0.0668], ["C", 0.8333, 0.3333, 0.0668], ["C", 0.0, 0.6667, 0.0668], ["C", 0.0, 0.1667, 0.0668], ["Si", 0.1667, 0.5, 0.107], ["Si", 0.3333, 0.8333, 0.107], ["Si", 0.1667, 1.0, 0.107], ["Si", 0.3333, 0.3333, 0.107], ["Si", 0.5, 0.6667, 0.107], ["Si", 0.5, 0.1667, 0.107], ["Si", 0.6667, 0.5, 0.107], ["Si", 0.8333, 0.8333, 0.107], ["Si", 0.6667, 1.0, 0.107], ["Si", 0.8333, 0.3333, 0.107], ["Si", 0.0, 0.6667, 0.107], ["Si", 0.0, 0.1667, 0.107], ["C", 0.1667, 0.6667, 0.1204], ["C", 0.3333, 0.0, 0.1204], ["C", 0.1667, 0.1667, 0.1204], ["C", 0.3333, 0.5, 0.1204], ["C", 0.5, 0.8333, 0.1204], ["C", 0.5, 0.3333, 0.1204], ["C", 0.6667, 0.6667, 0.1204], ["C", 0.8333, 0.0, 0.1204], ["C", 0.6667, 0.1667, 0.1204], ["C", 0.8333, 0.5, 0.1204], ["C", 0.0, 0.8333, 0.1204], ["C", 0.0, 0.3333, 0.1204], ["Si", 0.1667, 0.6667, 0.1606], ["Si", 0.3333, 0.0, 0.1606], ["Si", 0.1667, 0.1667, 0.1606], ["Si", 0.3333, 0.5, 0.1606], ["Si", 0.5, 0.8333, 0.1606], ["Si", 0.5, 0.3333, 0.1606], ["Si", 0.6667, 0.6667, 0.1606], ["Si", 0.8333, 0.0, 0.1606], ["Si", 0.6667, 0.1667, 0.1606], ["Si", 0.8333, 0.5, 0.1606], ["Si", 0.0, 0.8333, 0.1606], ["Si", 0.0, 0.3333, 0.1606], ["C", 1.0, 0.5, 0.1738], ["C", 0.1667, 0.8333, 0.1738], ["C", 0.0, 0.0, 0.1738], ["C", 0.1667, 0.3333, 0.1738], ["C", 0.3333, 0.6667, 0.1738], ["C", 0.3333, 0.1667, 0.1738], ["C", 0.5, 0.5, 0.1738], ["C", 0.6667, 0.8333, 0.1738], ["C", 0.5, 1.0, 0.1738], ["C", 0.6667, 0.3333, 0.1738], ["C", 0.8333, 0.6667, 0.1738], ["C", 0.8333, 0.1667, 0.1738], ["Si", 1.0, 0.5, 0.2141], ["Si", 0.1667, 0.8333, 0.2141], ["Si", 0.0, 0.0, 0.2141], ["Si", 0.1667, 0.3333, 0.2141], ["Si", 0.3333, 0.6667, 0.2141], ["Si", 0.3333, 0.1667, 0.2141], ["Si", 0.5, 0.5, 0.2141], ["Si", 0.6667, 0.8333, 0.2141], ["Si", 0.5, 1.0, 0.2141], ["Si", 0.6667, 0.3333, 0.2141], ["Si", 0.8333, 0.6667, 0.2141], ["Si", 0.8333, 0.1667, 0.2141], ["C", 0.1667, 0.6667, 0.2275], ["C", 0.3333, 0.0, 0.2275], ["C", 0.1667, 0.1667, 0.2275], ["C", 0.3333, 0.5, 0.2275], ["C", 0.5, 0.8333, 0.2275], ["C", 0.5, 0.3333, 0.2275], ["C", 0.6667, 0.6667, 0.2275], ["C", 0.8333, 0.0, 0.2275], ["C", 0.6667, 0.1667, 0.2275], ["C", 0.8333, 0.5, 0.2275], ["C", 0.0, 0.8333, 0.2275], ["C", 0.0, 0.3333, 0.2275], ["H", 0.1667, 0.6667, 0.2502], ["H", 0.3333, 0.0, 0.2502], ["H", 0.1667, 0.1667, 0.2502], ["H", 0.3333, 0.5, 0.2502], ["H", 0.5, 0.8333, 0.2502], ["H", 0.5, 0.3333, 0.2502], ["H", 0.6667, 0.6667, 0.2502], ["H", 0.8333, 0.0, 0.2502], ["H", 0.6667, 0.1667, 0.2502], ["H", 0.8333, 0.5, 0.2502], ["H", 0.0, 0.8333, 0.2502], ["H", 0.0, 0.3333, 0.2502], ["Si", 0.6558, 0.1072, 0.7302], ["O", 0.8064, 0.7754, 0.7357], ["O", 0.9895, 0.5329, 0.7063], ["Si", 0.8282, 0.6716, 0.9285], ["O", 0.5681, 0.5307, 0.7203], ["O", 0.5363, 0.8546, 0.6611], ["O", 0.9336, 0.091, 0.8137], ["O", 0.4772, 0.9791, 0.6171], ["O", 0.7827, 0.0349, 0.9157], ["Si", 0.0063, 0.4291, 0.6832], ["O", 0.5322, 0.8129, 0.922], ["O", 0.2385, 0.0094, 0.7119], ["Si", 0.2605, 0.0394, 0.8383], ["Si", 0.8918, 0.7613, 0.7633], ["Si", 0.4981, 0.9755, 0.6512], ["Si", 0.7008, 0.2909, 0.7668], ["O", 0.0158, 0.2934, 0.921], ["O", 0.487, 0.4785, 0.6177], ["O", 0.1965, 0.2066, 0.7862], ["Ga", 0.1834, 0.2573, 0.8772], ["Si", 0.9967, 0.4789, 0.8023], ["O", 0.6473, 0.3144, 0.9657], ["Si", 0.0891, 0.9664, 0.6951], ["O", 0.2757, 0.4257, 0.8606], ["O", 0.9695, 0.1537, 0.8718], ["O", 0.306, 0.5719, 0.9084], ["O", 0.2301, 0.7692, 0.7159], ["O", 0.4782, 0.702, 0.8643], ["O", 0.1578, 0.8594, 0.617], ["O", 0.82, 0.6504, 0.963], ["O", 0.0039, 0.7887, 0.6965], ["O", 0.6143, 0.7379, 0.8155], ["O", 0.3114, 0.6494, 0.6171], ["Si", 0.5073, 0.1769, 0.9519], ["O", 0.0194, 0.017, 0.9651], ["O", 0.1634, 0.3641, 0.6174], ["O", 0.1513, 0.519, 0.6637], ["O", 0.2767, 0.7938, 0.9207], ["O", 0.68, 0.8338, 0.6147], ["Si", 0.0088, 0.3262, 0.9542], ["O", 0.939, 0.3932, 0.833], ["O", 0.3534, 0.1727, 0.9661], ["O", 0.0244, 0.5102, 0.6157], ["O", 0.337, 0.6709, 0.9633], ["O", 0.8588, 0.1934, 0.9669], ["O", 0.9843, 0.9241, 0.7761], ["O", 0.7427, 0.1378, 0.8423], ["Si", 0.845, 0.0645, 0.8431], ["O", 0.758, 0.9036, 0.8557], ["Si", 0.0528, 0.0563, 0.7986], ["Ga", 0.1072, 0.7075, 0.846], ["O", 0.6135, 0.387, 0.6699], ["Si", 0.1583, 0.8308, 0.9327], ["O", 0.1044, 0.0005, 0.8255], ["O", 0.3619, 0.4322, 0.6814], ["O", 0.1953, 0.6208, 0.8626], ["O", 0.8099, 0.8971, 0.6627], ["O", 0.2781, 0.1515, 0.8654], ["Si", 0.3332, 0.9335, 0.7045], ["O", 0.762, 0.6486, 0.7843], ["O", 0.9938, 0.7027, 0.7494], ["O", 0.6835, 0.3274, 0.6178], ["Si", 0.3848, 0.408, 0.7146], ["Si", 0.8015, 0.3065, 0.8536], ["O", 0.5049, 0.1814, 0.9181], ["O", 0.1346, 0.0137, 0.6624], ["Si", 0.1654, 0.5098, 0.63], ["O", 0.1992, 0.9939, 0.9229], ["O", 0.0186, 0.4764, 0.9647], ["Si", 0.7717, 0.5547, 0.8711], ["Si", 0.642, 0.8098, 0.6758], ["Ga", 0.5007, 0.4552, 0.6558], ["Si", 0.3633, 0.709, 0.9295], ["O", 0.7103, 0.3909, 0.8563], ["O", 0.4936, 0.0104, 0.7186], ["O", 0.4943, 0.496, 0.9637], ["O", 0.249, 0.2464, 0.9131], ["O", 0.3582, 0.9435, 0.67], ["O", 0.5586, 0.6895, 0.7623], ["O", 0.0135, 0.296, 0.6975], ["Si", 0.1546, 0.0022, 0.6296], ["O", 0.9974, 0.7289, 0.9218], ["O", 0.0095, 0.0488, 0.7074], ["O", 0.6715, 0.6182, 0.859], ["O", 0.1506, 0.3174, 0.9666], ["O", 0.1183, 0.4513, 0.7886], ["O", 0.8701, 0.3686, 0.6618], ["Si", 0.7547, 0.2592, 0.6394], ["O", 0.8235, 0.1852, 0.6179], ["O", 0.7457, 0.5387, 0.906], ["O", 0.9863, 0.1978, 0.7504], ["O", 0.4071, 0.2705, 0.7195], ["Ga", 0.1784, 0.1449, 0.946], ["O", 0.6259, 0.663, 0.6586], ["Si", 0.6973, 0.8746, 0.931], ["O", 0.498, 0.0303, 0.9653], ["Ga", 0.5904, 0.3466, 0.7067], ["O", 0.6325, 0.1326, 0.6591], ["O", 0.3893, 0.1367, 0.8169], ["O", 0.6714, 0.1235, 0.7646], ["Ga", 0.4115, 0.2809, 0.794], ["O", 0.0106, 0.9983, 0.6155], ["O", 0.7769, 0.7881, 0.9204], ["Si", 0.6277, 0.7362, 0.8496], ["Si", 0.7598, 0.7775, 0.6361], ["O", 0.3021, 0.143, 0.6173], ["O", 0.8278, 0.6944, 0.6187], ["O", 0.5999, 0.7825, 0.7085], ["Si", 0.6338, 0.6953, 0.7325], ["O", 0.5643, 0.3063, 0.7722], ["O", 0.8265, 0.283, 0.8872], ["O", 0.2502, 0.8989, 0.8516], ["O", 0.469, 0.4688, 0.7985], ["Ga", 0.3405, 0.1375, 0.9007], ["Si", 0.8857, 0.1841, 0.9002], ["Si", 0.0533, 0.6975, 0.7177], ["O", 0.7707, 0.0758, 0.7144], ["Ga", 0.1547, 0.3412, 0.7655], ["O", 0.8504, 0.4036, 0.781], ["Si", 0.5981, 0.6272, 0.7908], ["Si", 0.3115, 0.5828, 0.8732], ["O", 0.2847, 0.4277, 0.7369], ["Si", 0.9499, 0.1545, 0.7179], ["O", 0.696, 0.8723, 0.9654], ["O", 0.167, 0.833, 0.9667], ["O", 0.7017, 0.2879, 0.7279], ["O", 0.9365, 0.6597, 0.8635], ["O", 0.055, 0.6464, 0.8089]]}, "structure_after_r2scan": {"lattice_angstrom": [[9.228, 5.328, 0.0], [-9.228, 5.328, 0.0], [0.0, 0.0, 47.047]], "sites_fractional": [["Si", 0.0008, 0.5029, 0.5815], ["Si", 0.163, 0.836, 0.5822], ["Si", 0.9982, 0.002, 0.5809], ["Si", 0.164, 0.3369, 0.5825], ["Si", 0.3307, 0.6651, 0.5823], ["Si", 0.3293, 0.1652, 0.5826], ["Si", 0.495, 0.4945, 0.5836], ["Si", 0.6651, 0.8325, 0.5806], ["Si", 0.4939, 0.9963, 0.5827], ["Si", 0.6666, 0.3316, 0.5831], ["Si", 0.8299, 0.6711, 0.583], ["Si", 0.8294, 0.1695, 0.583], ["C", 0.1664, 0.6707, 0.569], ["C", 0.331, 0.0, 0.569], ["C", 0.1655, 0.1704, 0.5691], ["C", 0.3324, 0.4999, 0.569], ["C", 0.4974, 0.8321, 0.5695], ["C", 0.4988, 0.3304, 0.5702], ["C", 0.6621, 0.6634, 0.569], ["C", 0.8318, 0.0033, 0.5693], ["C", 0.6618, 0.1639, 0.5693], ["C", 0.8321, 0.5031, 0.5706], ["C", 0.9962, 0.8333, 0.5685], ["C", 0.9964, 0.3335, 0.5687], ["Si", 0.1668, 0.6678, 0.5289], ["Si", 0.3332, 0.0001, 0.529], ["Si", 0.1668, 0.168, 0.529], ["Si", 0.3334, 0.4999, 0.5291], ["Si", 0.499, 0.8327, 0.529], ["Si", 0.4996, 0.3323, 0.5295], ["Si", 0.6656, 0.6653, 0.529], ["Si", 0.8335, 0.0013, 0.5289], ["Si", 0.6654, 0.1658, 0.5292], ["Si", 0.8331, 0.5009, 0.5295], ["Si", 0.999, 0.8327, 0.5287], ["Si", 0.9993, 0.3329, 0.5289], ["C", 0.1667, 0.5, 0.5157], ["C", 0.3333, 0.8333, 0.5157], ["C", 0.1667, 1.0, 0.5157], ["C", 0.3333, 0.3333, 0.5157], ["C", 0.5, 0.6667, 0.5157], ["C", 0.5, 0.1667, 0.5157], ["C", 0.6667, 0.5, 0.5157], ["C", 0.8333, 0.8333, 0.5157], ["C", 0.6667, 1.0, 0.5157], ["C", 0.8333, 0.3333, 0.5157], ["C", 0.0, 0.6667, 0.5157], ["C", 0.0, 0.1667, 0.5157], ["Si", 0.1667, 0.5, 0.4755], ["Si", 0.3333, 0.8333, 0.4755], ["Si", 0.1667, 1.0, 0.4755], ["Si", 0.3333, 0.3333, 0.4755], ["Si", 0.5, 0.6667, 0.4755], ["Si", 0.5, 0.1667, 0.4755], ["Si", 0.6667, 0.5, 0.4755], ["Si", 0.8333, 0.8333, 0.4755], ["Si", 0.6667, 1.0, 0.4755], ["Si", 0.8333, 0.3333, 0.4755], ["Si", 0.0, 0.6667, 0.4755], ["Si", 0.0, 0.1667, 0.4755], ["C", 0.1667, 0.6667, 0.462], ["C", 0.3333, 0.0, 0.462], ["C", 0.1667, 0.1667, 0.462], ["C", 0.3333, 0.5, 0.462], ["C", 0.5, 0.8333, 0.462], ["C", 0.5, 0.3333, 0.462], ["C", 0.6667, 0.6667, 0.462], ["C", 0.8333, 0.0, 0.462], ["C", 0.6667, 0.1667, 0.462], ["C", 0.8333, 0.5, 0.462], ["C", 0.0, 0.8333, 0.462], ["C", 0.0, 0.3333, 0.462], ["Si", 0.1667, 0.6667, 0.4219], ["Si", 0.3333, 0.0, 0.4219], ["Si", 0.1667, 0.1667, 0.4219], ["Si", 0.3333, 0.5, 0.4219], ["Si", 0.5, 0.8333, 0.4219], ["Si", 0.5, 0.3333, 0.4219], ["Si", 0.6667, 0.6667, 0.4219], ["Si", 0.8333, 0.0, 0.4219], ["Si", 0.6667, 0.1667, 0.4219], ["Si", 0.8333, 0.5, 0.4219], ["Si", 0.0, 0.8333, 0.4219], ["Si", 0.0, 0.3333, 0.4219], ["C", 1.0, 0.5, 0.4087], ["C", 0.1667, 0.8333, 0.4087], ["C", 0.0, 0.0, 0.4087], ["C", 0.1667, 0.3333, 0.4087], ["C", 0.3333, 0.6667, 0.4087], ["C", 0.3333, 0.1667, 0.4087], ["C", 0.5, 0.5, 0.4087], ["C", 0.6667, 0.8333, 0.4087], ["C", 0.5, 1.0, 0.4087], ["C", 0.6667, 0.3333, 0.4087], ["C", 0.8333, 0.6667, 0.4087], ["C", 0.8333, 0.1667, 0.4087], ["Si", 1.0, 0.5, 0.3684], ["Si", 0.1667, 0.8333, 0.3684], ["Si", 0.0, 0.0, 0.3684], ["Si", 0.1667, 0.3333, 0.3684], ["Si", 0.3333, 0.6667, 0.3684], ["Si", 0.3333, 0.1667, 0.3684], ["Si", 0.5, 0.5, 0.3684], ["Si", 0.6667, 0.8333, 0.3684], ["Si", 0.5, 1.0, 0.3684], ["Si", 0.6667, 0.3333, 0.3684], ["Si", 0.8333, 0.6667, 0.3684], ["Si", 0.8333, 0.1667, 0.3684], ["C", 0.1667, 0.6667, 0.355], ["C", 0.3333, 0.0, 0.355], ["C", 0.1667, 0.1667, 0.355], ["C", 0.3333, 0.5, 0.355], ["C", 0.5, 0.8333, 0.355], ["C", 0.5, 0.3333, 0.355], ["C", 0.6667, 0.6667, 0.355], ["C", 0.8333, 0.0, 0.355], ["C", 0.6667, 0.1667, 0.355], ["C", 0.8333, 0.5, 0.355], ["C", 0.0, 0.8333, 0.355], ["C", 0.0, 0.3333, 0.355], ["H", 0.1667, 0.6667, 0.3323], ["H", 0.3333, 0.0, 0.3323], ["H", 0.1667, 0.1667, 0.3323], ["H", 0.3333, 0.5, 0.3323], ["H", 0.5, 0.8333, 0.3323], ["H", 0.5, 0.3333, 0.3323], ["H", 0.6667, 0.6667, 0.3323], ["H", 0.8333, 0.0, 0.3323], ["H", 0.6667, 0.1667, 0.3323], ["H", 0.8333, 0.5, 0.3323], ["H", 0.0, 0.8333, 0.3323], ["H", 0.0, 0.3333, 0.3323], ["Si", 0.0047, 0.4977, 1.0], ["Si", 0.1661, 0.8317, 0.0009], ["Si", 0.0032, 0.0009, 0.9999], ["Si", 0.1712, 0.334, 0.0024], ["Si", 0.3362, 0.6663, 0.9983], ["Si", 0.3401, 0.1695, 0.0027], ["Si", 0.5008, 0.5004, 0.997], ["Si", 0.6726, 0.8371, 0.9995], ["Si", 0.5011, 0.0024, 0.0003], ["Si", 0.6667, 0.3324, 0.0006], ["Si", 0.8301, 0.6633, 0.9979], ["Si", 0.8363, 0.1678, 0.0018], ["C", 0.1691, 0.6659, 0.0127], ["C", 0.3336, 0.9988, 0.014], ["C", 0.1711, 0.1669, 0.0137], ["C", 0.3353, 0.5019, 0.013], ["C", 0.5022, 0.8347, 0.0117], ["C", 0.5038, 0.3357, 0.0142], ["C", 0.6683, 0.668, 0.0123], ["C", 0.8376, 0.0019, 0.0136], ["C", 0.6687, 0.1665, 0.0138], ["C", 0.8363, 0.4995, 0.0117], ["C", 0.9981, 0.831, 0.0125], ["C", 0.0034, 0.3335, 0.0149], ["Si", 0.167, 0.6658, 0.0532], ["Si", 0.3334, 0.9996, 0.0539], ["Si", 0.1675, 0.1666, 0.0539], ["Si", 0.334, 0.5008, 0.0531], ["Si", 0.5001, 0.8332, 0.0528], ["Si", 0.5008, 0.3344, 0.0537], ["Si", 0.6669, 0.6667, 0.0526], ["Si", 0.8341, 0.9999, 0.0536], ["Si", 0.6667, 0.1663, 0.0537], ["Si", 0.8338, 0.5, 0.0529], ["Si", 0.9984, 0.8324, 0.053], ["Si", 0.0007, 0.3338, 0.0542], ["C", 0.1667, 0.5, 0.0668], ["C", 0.3333, 0.8333, 0.0668], ["C", 0.1667, 1.0, 0.0668], ["C", 0.3333, 0.3333, 0.0668], ["C", 0.5, 0.6667, 0.0668], ["C", 0.5, 0.1667, 0.0668], ["C", 0.6667, 0.5, 0.0668], ["C", 0.8333, 0.8333, 0.0668], ["C", 0.6667, 1.0, 0.0668], ["C", 0.8333, 0.3333, 0.0668], ["C", 0.0, 0.6667, 0.0668], ["C", 0.0, 0.1667, 0.0668], ["Si", 0.1667, 0.5, 0.107], ["Si", 0.3333, 0.8333, 0.107], ["Si", 0.1667, 1.0, 0.107], ["Si", 0.3333, 0.3333, 0.107], ["Si", 0.5, 0.6667, 0.107], ["Si", 0.5, 0.1667, 0.107], ["Si", 0.6667, 0.5, 0.107], ["Si", 0.8333, 0.8333, 0.107], ["Si", 0.6667, 1.0, 0.107], ["Si", 0.8333, 0.3333, 0.107], ["Si", 0.0, 0.6667, 0.107], ["Si", 0.0, 0.1667, 0.107], ["C", 0.1667, 0.6667, 0.1204], ["C", 0.3333, 0.0, 0.1204], ["C", 0.1667, 0.1667, 0.1204], ["C", 0.3333, 0.5, 0.1204], ["C", 0.5, 0.8333, 0.1204], ["C", 0.5, 0.3333, 0.1204], ["C", 0.6667, 0.6667, 0.1204], ["C", 0.8333, 0.0, 0.1204], ["C", 0.6667, 0.1667, 0.1204], ["C", 0.8333, 0.5, 0.1204], ["C", 0.0, 0.8333, 0.1204], ["C", 0.0, 0.3333, 0.1204], ["Si", 0.1667, 0.6667, 0.1606], ["Si", 0.3333, 0.0, 0.1606], ["Si", 0.1667, 0.1667, 0.1606], ["Si", 0.3333, 0.5, 0.1606], ["Si", 0.5, 0.8333, 0.1606], ["Si", 0.5, 0.3333, 0.1606], ["Si", 0.6667, 0.6667, 0.1606], ["Si", 0.8333, 0.0, 0.1606], ["Si", 0.6667, 0.1667, 0.1606], ["Si", 0.8333, 0.5, 0.1606], ["Si", 0.0, 0.8333, 0.1606], ["Si", 0.0, 0.3333, 0.1606], ["C", 1.0, 0.5, 0.1738], ["C", 0.1667, 0.8333, 0.1738], ["C", 0.0, 0.0, 0.1738], ["C", 0.1667, 0.3333, 0.1738], ["C", 0.3333, 0.6667, 0.1738], ["C", 0.3333, 0.1667, 0.1738], ["C", 0.5, 0.5, 0.1738], ["C", 0.6667, 0.8333, 0.1738], ["C", 0.5, 1.0, 0.1738], ["C", 0.6667, 0.3333, 0.1738], ["C", 0.8333, 0.6667, 0.1738], ["C", 0.8333, 0.1667, 0.1738], ["Si", 1.0, 0.5, 0.2141], ["Si", 0.1667, 0.8333, 0.2141], ["Si", 0.0, 0.0, 0.2141], ["Si", 0.1667, 0.3333, 0.2141], ["Si", 0.3333, 0.6667, 0.2141], ["Si", 0.3333, 0.1667, 0.2141], ["Si", 0.5, 0.5, 0.2141], ["Si", 0.6667, 0.8333, 0.2141], ["Si", 0.5, 1.0, 0.2141], ["Si", 0.6667, 0.3333, 0.2141], ["Si", 0.8333, 0.6667, 0.2141], ["Si", 0.8333, 0.1667, 0.2141], ["C", 0.1667, 0.6667, 0.2275], ["C", 0.3333, 0.0, 0.2275], ["C", 0.1667, 0.1667, 0.2275], ["C", 0.3333, 0.5, 0.2275], ["C", 0.5, 0.8333, 0.2275], ["C", 0.5, 0.3333, 0.2275], ["C", 0.6667, 0.6667, 0.2275], ["C", 0.8333, 0.0, 0.2275], ["C", 0.6667, 0.1667, 0.2275], ["C", 0.8333, 0.5, 0.2275], ["C", 0.0, 0.8333, 0.2275], ["C", 0.0, 0.3333, 0.2275], ["H", 0.1667, 0.6667, 0.2502], ["H", 0.3333, 0.0, 0.2502], ["H", 0.1667, 0.1667, 0.2502], ["H", 0.3333, 0.5, 0.2502], ["H", 0.5, 0.8333, 0.2502], ["H", 0.5, 0.3333, 0.2502], ["H", 0.6667, 0.6667, 0.2502], ["H", 0.8333, 0.0, 0.2502], ["H", 0.6667, 0.1667, 0.2502], ["H", 0.8333, 0.5, 0.2502], ["H", 0.0, 0.8333, 0.2502], ["H", 0.0, 0.3333, 0.2502], ["Si", 0.6519, 0.0973, 0.7301], ["O", 0.7992, 0.7653, 0.7355], ["O", 0.9867, 0.5253, 0.7062], ["Si", 0.8277, 0.6644, 0.9288], ["O", 0.5641, 0.5195, 0.7207], ["O", 0.5375, 0.8582, 0.6622], ["O", 0.9282, 0.0743, 0.815], ["O", 0.4759, 0.9772, 0.6173], ["O", 0.782, 0.0275, 0.9166], ["Si", 0.0051, 0.4223, 0.683], ["O", 0.5315, 0.8046, 0.9221], ["O", 0.2301, 0.0001, 0.7127], ["Si", 0.2546, 0.024, 0.8387], ["Si", 0.8851, 0.7498, 0.7628], ["Si", 0.4962, 0.9757, 0.6513], ["Si", 0.6984, 0.2794, 0.7669], ["O", 0.0123, 0.2887, 0.9209], ["O", 0.4861, 0.4758, 0.6175], ["O", 0.1896, 0.191, 0.787], ["Ga", 0.1764, 0.2443, 0.8773], ["Si", 0.993, 0.4643, 0.8025], ["O", 0.6456, 0.3115, 0.9658], ["Si", 0.0837, 0.9579, 0.6948], ["O", 0.2701, 0.4137, 0.8613], ["O", 0.9627, 0.1415, 0.8722], ["O", 0.304, 0.5638, 0.9091], ["O", 0.2264, 0.763, 0.7154], ["O", 0.4676, 0.6899, 0.8635], ["O", 0.1565, 0.8586, 0.617], ["O", 0.8194, 0.646, 0.9633], ["O", 0.9986, 0.78, 0.6961], ["O", 0.6115, 0.7248, 0.8157], ["O", 0.3097, 0.6467, 0.6172], ["Si", 0.5059, 0.1744, 0.952], ["O", 0.018, 0.0133, 0.9652], ["O", 0.1619, 0.361, 0.6173], ["O", 0.1507, 0.512, 0.6638], ["O", 0.2768, 0.7881, 0.921], ["O", 0.6771, 0.8324, 0.6149], ["Si", 0.0067, 0.3226, 0.9542], ["O", 0.932, 0.3796, 0.8333], ["O", 0.3522, 0.1704, 0.9661], ["O", 0.0237, 0.508, 0.616], ["O", 0.3358, 0.6666, 0.9636], ["O", 0.8573, 0.1903, 0.967], ["O", 0.9763, 0.9115, 0.7761], ["O", 0.7364, 0.1252, 0.8427], ["Si", 0.8371, 0.0503, 0.8438], ["O", 0.7482, 0.8898, 0.8566], ["Si", 0.0464, 0.0404, 0.7992], ["Ga", 0.1008, 0.6929, 0.8463], ["O", 0.6256, 0.3977, 0.6692], ["Si", 0.1573, 0.8242, 0.9329], ["O", 0.0994, 0.9806, 0.825], ["O", 0.3582, 0.4137, 0.6813], ["O", 0.1809, 0.6015, 0.8642], ["O", 0.8058, 0.8876, 0.6632], ["O", 0.2655, 0.1335, 0.8659], ["Si", 0.3289, 0.9289, 0.7047], ["O", 0.7557, 0.6352, 0.7837], ["O", 0.9884, 0.693, 0.7488], ["O", 0.6827, 0.3268, 0.6176], ["Si", 0.3846, 0.3894, 0.7143], ["Si", 0.7948, 0.2944, 0.8539], ["O", 0.502, 0.1783, 0.9182], ["O", 0.1338, 0.008, 0.6626], ["Si", 0.164, 0.5061, 0.6299], ["O", 0.1965, 0.9865, 0.9232], ["O", 0.0173, 0.4729, 0.9648], ["Si", 0.7656, 0.5441, 0.8714], ["Si", 0.6375, 0.8047, 0.6762], ["Ga", 0.4988, 0.4494, 0.6552], ["Si", 0.3624, 0.7025, 0.9298], ["O", 0.7045, 0.3796, 0.8568], ["O", 0.4885, 0.0021, 0.7192], ["O", 0.4927, 0.493, 0.964], ["O", 0.2444, 0.238, 0.9131], ["O", 0.3564, 0.9435, 0.6703], ["O", 0.5517, 0.6772, 0.7624], ["O", 0.0102, 0.289, 0.6977], ["Si", 0.1535, 0.0011, 0.6296], ["O", 0.9966, 0.7195, 0.9219], ["O", 0.0025, 0.0387, 0.707], ["O", 0.6606, 0.6035, 0.8599], ["O", 0.1483, 0.3129, 0.9665], ["O", 0.1132, 0.4331, 0.7892], ["O", 0.869, 0.3628, 0.6618], ["Si", 0.7526, 0.2575, 0.639], ["O", 0.8201, 0.1819, 0.6179], ["O", 0.7443, 0.5308, 0.9064], ["O", 0.9799, 0.1858, 0.7502], ["O", 0.417, 0.2572, 0.7178], ["Ga", 0.1772, 0.1435, 0.9468], ["O", 0.6146, 0.658, 0.6582], ["Si", 0.6963, 0.8664, 0.9315], ["O", 0.4969, 0.0284, 0.9654], ["Ga", 0.6003, 0.3431, 0.705], ["O", 0.6285, 0.1343, 0.6592], ["O", 0.3856, 0.1263, 0.8182], ["O", 0.6689, 0.112, 0.7644], ["Ga", 0.4078, 0.2677, 0.7946], ["O", 0.0109, 0.9997, 0.6157], ["O", 0.7768, 0.7813, 0.9206], ["Si", 0.6188, 0.7223, 0.8499], ["Si", 0.7519, 0.7709, 0.6362], ["O", 0.3013, 0.1425, 0.6175], ["O", 0.8244, 0.6928, 0.6187], ["O", 0.5914, 0.7709, 0.7086], ["Si", 0.6264, 0.6837, 0.7325], ["O", 0.5607, 0.2913, 0.7731], ["O", 0.8195, 0.2706, 0.8874], ["O", 0.2467, 0.884, 0.8518], ["O", 0.4648, 0.4556, 0.7985], ["Ga", 0.3354, 0.1289, 0.9011], ["Si", 0.8821, 0.1754, 0.9007], ["Si", 0.0496, 0.6901, 0.7171], ["O", 0.7657, 0.0661, 0.7137], ["Ga", 0.1498, 0.3243, 0.7658], ["O", 0.8479, 0.3922, 0.781], ["Si", 0.5928, 0.6146, 0.7907], ["Si", 0.3037, 0.5702, 0.8739], ["O", 0.2822, 0.401, 0.7373], ["Si", 0.9452, 0.1458, 0.7176], ["O", 0.6954, 0.8667, 0.9656], ["O", 0.1649, 0.8278, 0.9669], ["O", 0.7018, 0.2793, 0.7281], ["O", 0.9287, 0.6505, 0.8627], ["O", 0.0535, 0.6323, 0.8091]]}, "definitions": "The barrier for holes is the channel's valence edge less the insulator's, and that for electrons is the insulator's conduction edge less the channel's. By our own rule, the glass's valence edge passes over one filled level for every 20 anions, which in oxides usually puts it 0.2 to 0.7 eV under the highest, and with nitrogen can put it further. Its conduction edge passes over up to as many empty levels that are spread over fewer than ten atoms.", "run_times": ["r²SCAN and HSE06 on the channel's crystal (8 atoms): 8 s on 16 vCPUs (Intel Xeon).", "melt, quench and vibrations of the glass with PET-MAD, 6 runs (116 atoms): 928 to 2,333 s each on 4 vCPUs (AMD EPYC, Intel Xeon).", "r²SCAN relaxation of the glass in the DFT code, 6 runs (116 atoms): 116 to 770 s each on 16 vCPUs (AMD EPYC, Intel Xeon).", "levels of the glass in the DFT code, once with HSE06 and twice with dielectric-dependent PBE0, 6 runs (116 atoms): 387 to 1,150 s each on 16 vCPUs (AMD EPYC, Intel Xeon).", "melt and quench of the insulator on the channel with PET-MAD, 10 runs (296 atoms): 733 to 2,081 s each on 16 vCPUs (AMD EPYC, Intel Xeon).", "r²SCAN relaxation of the stack in the DFT code, 10 runs (392 atoms): 234 to 680 s each on 16 vCPUs (Intel Xeon)."]}